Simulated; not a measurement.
{"formula": "BaSn2O3", "space_group": "Pnn2", "property": "spin–orbit splittings at the band edges", "method": {"name": "r²SCAN with spin–orbit coupling", "program": "dft", "known_error": "In our tests on 11 semiconductors with no atom heavier than tellurium, r²SCAN's split-off energies were typically 5% under the measured ones (in Carrier and Wei, arXiv:cond-mat/0403409), while its gaps are usually too narrow, and its spin splittings have had only one test against measurement (Sakano et al., arXiv:1205.3005)."}, "notes": ["The bands, and so the gap, were made self-consistent with spin–orbit coupling, with no atom moved.", "Coordinates of k are in the reciprocal axes of the conventional cell."], "caution": "The crystal's structure or ground state is in some doubt; see the notes after the results.", "structure": {"cell": {"a": 5.822, "b": 10.691, "c": 8.25}, "sites": [["Ba", "2a", 0, 0, 0], ["Ba", "2a", 0, 0, 0.4931], ["Sn", "4c", 0.0041, 0.3203, 0.7409], ["Sn", "4c", 0.0288, 0.3261, 0.2202], ["O", "4c", 0.087, 0.3442, 0.977], ["O", "4c", 0.1229, 0.8618, 0.7579], ["O", "4c", 0.1496, 0.1411, 0.2463]], "relaxed_in": "r²SCAN", "starting_structure": "a calculated one from the Open Quantum Materials Database"}, "values": {"r²SCAN_gap_without_the_coupling_eV": 0.9, "r²SCAN_gap_with_the_coupling_eV": 0.9, "valence_top_at": "Γ", "conduction_bottom_at": "zone-boundary point k = (0.5, 0.5, 0.5)", "valence_spin_splitting_meV": 0, "valence_spin_splitting_coefficient_α_eV_Å": "under 0.05", "conduction_spin_splitting_meV": 0, "conduction_spin_splitting_coefficient_α_eV_Å": "under 0.05"}, "ground_state": {"method": "r²SCAN", "program": "dft", "energy_above_hull_meV_per_atom": 98, "magnetic_order": "none"}, "notes_on_the_results": {"notes": ["Without the coupling, neither edge is a threefold level that lies clear of the other bands, so no split-off energy is given.", "Spins at the valence edge: the band's two branches lie within 1 meV of each other. Near Γ they have no splitting that is linear in k, or one with a coefficient under 0.05 eV Å. The fit gives about 0.005, which is too small to be resolved here.", "Spins at the conduction edge: the band's two branches lie within 1 meV of each other. Near the zone-boundary point k = (0.5, 0.5, 0.5) they have no splitting that is linear in k, or one with a coefficient under 0.05 eV Å. The fit gives about 0.028, which is too small to be resolved here.", "The remaining notes are on the crystal's structure and ground state.", "Another structure of this formula, one from OQMD in space group C2/c, lies 15 meV per atom below the crystal.", "At its size, the gap in r²SCAN is typically 20 to 40% too narrow, by our tests, and can be under half the real one."]}, "run_times": {"this_property": ["r²SCAN+SOC single point with band energies (24 atoms, 24 k-points, with a search for the band edges over many further k-points): 2.8 min on 16 vCPUs (AMD EPYC)."]}}